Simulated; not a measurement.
{"film": "amorphous In–Ga oxide (In:Ga = 1:1)", "defect": "an oxygen vacancy", "series": "Oxygen vacancies in amorphous In–Ga oxide (In:Ga = 1:1), from site to site", "method": "Plane-wave PAW DFT in our DFT code, at the one k-point (¼, ¼, ¼) and at the film's own fixed lattice. r²SCAN found the structures, with the middle of a smooth cutoff at 330 eV in the searches and then at 540 eV. HSE06, DD-PBE0 and HISS are single points at those structures, at 510 eV. DD-PBE0 has 1/ε∞ = 0.275 of exact exchange, by the film's calculated ε∞, and HISS is a double range-separated hybrid. An even number of electrons was relaxed without spin, and then tested for a lower magnetic state in r²SCAN, but in the hybrids only at saddles with a narrow gap. \"HSE06, relaxed\" is no single point, but has each structure converged again in HSE06. At each charge DFT relaxed starting structures about the site, and for a full shell that stayed there a learned potential proposed more. The lowest form at the site was taken, which needn't be the lowest in the cell. Where hops were searched, it then settled, step by step, into any lower minimum that it reaches with its electrons kept, either over less than 0.2 eV or, if that minimum is no hop away, by a way no higher than its lowest hop. Values are for the settled form unless they say otherwise. A vacancy lies at that O site of the perfect film which is left over when all O are matched to those by the least movement, so it can move while trapped electrons stay on some of the same metals. An ionised one often settles at another site, and its main level then includes that move. Annealing, which wasn't done, would let an ionised one find lower sites and the glass close up further about it, and so raise its levels. A formation energy has the Fermi level at the conduction edge, counts O from ½O₂ and H from ½H₂ at rest, and has Kumagai and Oba's correction for a charge's images. A level (q/q′) is the Fermi level at which those charges tie. Levels are counted from the same method's conduction edge in the perfect cell, with its atoms at rest, so a negative one is in the gap and a positive one in the band. That edge is at Γ, from a 2×2×2 mesh. Electrons that spread over more than a quarter of the atoms are the band's, and give no value. Atoms' shares and charges, lengths and harmonic wavenumbers are r²SCAN's. A free energy adds the ideal gas and three modes for each atom that comes or goes, and no other change in the film's vibrations or edges. To see whether the glass itself had relaxed, each full shell's form was undone, with any missing O put back in the best of up to 25 holes. A form one hop away wasn't, and may include such a gain. It's the end of one of the lowest few hops, and others may end lower. In, Ga and Zn count as bonded to O within 2.65, 2.35 and 2.5 Å, and to H within 2.45, 2.2 and 2.25. A bond to O is broken or made if it passes that by 0.15 Å on both sides. Coordinates are in Å from the O, the vacant site, the H or the middle of two H.", "film's_making": "The film is modelled by 8 cubic, periodic and stoichiometric cells of 180 atoms, with no surface and no hydrogen of their own. A learned potential cooled each from a melt, at 10 K/ps from 1,900 to 700 K, at no pressure. r²SCAN relaxed the cells to zero pressure, though a cube keeps a shear stress of about 1 GPa, and aged them: it put a vacancy (neutral, and +2) or a proton at each O, or a hydride beside each metal atom, relaxed, undid that and relaxed again, and kept any form that was over 0.04 eV lower with no O–O or metal–metal bond. A wider search can still find lower ones. A sputtered or ALD film isn't made so, and its structure may differ.", "known_errors": "At 34 sites r²SCAN's search was repeated with twice the effort and another seed. Of their 60 forms, 49 kept their energy within 0.05 eV. Seven came out lower, by up to 0.4 eV (about 30% of r²SCAN's gap), and four higher, by up to 0.75. Forms in five compositions were relaxed again in cells eight times as large, in r²SCAN at the lower cutoff and with no new search. Some bare vacancies then gave their electrons to the band, and fell by 0.4 to 1.5 eV (30% of r²SCAN's gap or more), so the small cell can hold forms that a film wouldn't. They were all three neutral ones whose filled level lay within 0.3 eV of the conduction edge, three of 13 from there to 0.7, and seven of nine at +1 within 0.6, but none of 13 deeper forms. With electrons kept at the defect, 39 levels moved by 0.05 eV (root mean square; 4% of that gap), and 81 formation energies by 0.06, but 20 others, in which more than five atoms move over 0.5 Å, by 0.18 (15%). At the same structures, 16 r²SCAN levels differed in VASP by 0.04 eV, and 40 formation energies by 0.07 (root mean squares; 3 and 5% of the gap). From each method's conduction edge, 29 levels lay on average 0.57 eV higher in r²SCAN than in the RPA with G₀W₀'s edge, and 0.40 higher in HSE06 (19 and 14% of G₀W₀'s gap). DD-PBE0's and HISS's differed from the RPA's by 2 and 5% of it (root mean squares), though their gaps are 17% wider. Where the ionised vacancy barely stays at its site, how far it settles depends on the search. ", "lab_check": "We found no measured thermodynamic level or formation energy of this defect in an amorphous film, so those and their trends with composition are unchecked. In crystalline ZnO, each method makes the vacancy deep, with no stable +1 charge, as is observed. Its filled level's depth there was 32% (1.0 eV) less than its absorption peak's energy in HSE06, which misses our bar of 0.8 eV, and 9 to 11% less in DD-PBE0 and HISS. With no bar set, 53 neutral vacancies' filled levels in amorphous InGaZnO₄ were compared with the mean optical depths of states in two sorts of transistor, which were put down to vacancies only by comparison with DFT. On average HSE06's were 17 and 31% too shallow, DD-PBE0's 36 and 13% too deep, and HISS's within 15%. HSE06's gap of amorphous InGaZnO₄ is 21% under measured ones, and DD-PBE0's and HISS's are 8 to 9% over.", "cell": {"atoms": "In36 Ga36 O108", "side_Å": 13.26, "film's_density_g/cm³": 6.02}, "site": "cell 7, site 133 (In3Ga), an O that was chosen at random, apart from its cell's others", "that_O_in_the_perfect_film": {"its_metals_(and_how_many_O_each_has)": "Ga at 1.93 Å (5 O), In at 2.12 Å (5 O), In at 2.20 Å (6 O), In at 2.33 Å (6 O)", "Bader_charge_e": -1.32, "electron's_potential_energy_over_the_mean_at_O_eV": 0.2, "atoms_within_3.5_Å_xyz": "O 0.00 0.00 0.00; Ga 0.12 0.36 1.89; In 1.79 -0.34 -1.07; In -2.06 -0.78 -0.05; In -0.31 2.20 -0.72; O -0.22 2.18 1.37; O 0.92 -1.42 2.12; O -2.25 1.28 -0.95; O 1.72 1.93 -1.06; O -1.64 -0.19 2.28; Ga 0.43 -2.78 0.82; O 1.83 -2.30 -0.28; O -1.74 -1.21 -2.08; O -1.32 -2.77 0.17"}, "cell's_gap_eV": {"r²SCAN": 1.74, "HSE06": 2.77, "DD-PBE0": 3.71, "HISS": 3.72, "HSE06, relaxed": 2.83}, "calculated_static_permittivity_in_the_correction": 12.9, "charges": [{"charge": "+2", "starting_structures": "27, of which 2 went to another place or bonding", "film's_change": {"furthest_move": "O by 1.12 Å", "move_over_0.5_Å": "3 O and 1 Ga", "bonds_broken": "1 In–O and 1 Ga–O", "bonds_made": "1 In–O and 1 Ga–O"}, "atoms_within_3.5_Å_xyz": "In 1.82 -0.43 -0.90; O 1.39 -0.61 1.51; Ga 0.20 0.61 2.09; In -2.12 -0.84 0.12; O -1.18 -1.04 -1.78; O 1.57 1.71 -0.84; O -0.29 2.19 1.26; O -1.40 -0.33 2.17; In -0.35 2.46 -0.79; O -2.15 1.24 -0.80; O 1.69 -2.40 -0.33; O -1.48 -2.86 0.16; Ga 0.28 -3.36 0.35; O 1.66 0.00 -2.98", "formation_energy_eV": {"r²SCAN": 3.3, "HSE06": 3.56, "DD-PBE0": 4.42, "HISS": 4.76, "HSE06, relaxed": 3.57}, "of_which_the_images'_correction_in_r²SCAN_eV": 0.43, "a_lower_form_one_hop_away": {"hop": "the vacancy moves", "barrier_in_r²SCAN_eV": 0.54, "formation_energy_eV": {"r²SCAN": 2.95, "HSE06": 3.2, "DD-PBE0": 4.05, "HISS": 4.36, "HSE06, relaxed": 3.22}}}, {"charge": "+1", "starting_structures": "3, of which 3 gave electrons to the conduction band", "no_form": "r²SCAN found none here, and the hybrids weren't tried."}, {"charge": "0", "starting_structures": "39, of which 14 gave electrons to the conduction band", "trapped_electrons": {"of_the_highest_filled_level": "In with 4 O has 19% (and gains 0.61 e), Ga with 4 O has 13% (and gains 0.41 e)", "closest_of_those_metals": "In–Ga at 2.96 Å, against 3.48 in the perfect film"}, "film's_change": {"furthest_move": "In by 0.38 Å"}, "atoms_within_3.5_Å_xyz": "In 1.52 -0.22 -0.82; Ga 0.25 0.31 1.80; In -2.10 -0.78 0.06; O -0.21 2.12 1.28; In -0.34 2.44 -0.78; O -2.16 1.28 -0.84; O -1.53 -0.24 2.17; O -1.50 -1.11 -1.93; O 0.93 -1.50 2.09; O 1.67 2.08 -1.02; O 1.84 -2.29 -0.29; Ga 0.46 -2.90 0.76; O -1.33 -2.76 0.21; O 1.56 0.08 -2.94", "trapped_electrons'_Kohn–Sham_level_eV": {"r²SCAN": -0.33, "HSE06": -0.77, "DD-PBE0": -1.56, "HISS": -1.15, "HSE06, relaxed": -0.95}, "formation_energy_eV": {"r²SCAN": 3.94, "HSE06": 3.78, "DD-PBE0": 3.88, "HISS": 4.4, "HSE06, relaxed": 3.77}}], "level_(+2/0)_from_the_conduction_edge_eV": {"r²SCAN": 0.32, "HSE06": 0.11, "DD-PBE0": -0.27, "HISS": -0.18, "HSE06, relaxed": 0.1}, "that_level_with_the_lower_forms_one_hop_away_eV": {"r²SCAN": 0.5, "HSE06": 0.29, "DD-PBE0": -0.09, "HISS": 0.02, "HSE06, relaxed": 0.27}, "stable_charge_at_the_conduction_edge,_before_any_hop": {"r²SCAN": "+2", "HSE06": "+2", "DD-PBE0": "0", "HISS": "0", "HSE06, relaxed": "+2"}, "those_methods_agree_on_it": false, "notes": ["At charge 0, r²SCAN's search found a way under 0.2 eV high on which it gives electrons to the conduction band.", "In HISS, the other charge is the stable one after that hop."], "note_on_the_runs": "A run of rough relaxations has up to four, with the time of all and the steps of the longest.", "run_times": ["rough r²SCAN relaxations of a search, in our DFT code, 29 runs (179 to 180 atoms): 46 to 632 s each on 8 vCPUs (AMD EPYC).", "relaxations with a learned potential, and not DFT, 2 runs (179 atoms): 7 to 9 s each on one shared H100.", "r²SCAN relaxation and single point, in our DFT code, 3 runs (179 to 180 atoms): 291 to 350 s each on 8 vCPUs (AMD EPYC).", "single points in HSE06, DD-PBE0, HISS, with the search for lower states, in our DFT code, 3 runs (179 to 180 atoms): 41 to 53 s each on one H200.", "HSE06 relaxation and single point, in our DFT code, 3 runs (179 to 180 atoms): 22 to 29 s each on one H200.", "the molecule O₂ in each method, in our DFT code (2 atoms): 256 s on 8 vCPUs (AMD EPYC).", "r²SCAN force constants by finite differences, in our DFT code (180 atoms): 303 s on 8 vCPUs (Intel Xeon).", "r²SCAN relaxation and single point, in our DFT code (180 atoms): 15 s on one H200.", "single points in r²SCAN, HSE06, DD-PBE0, HISS, with the search for lower states, in our DFT code (180 atoms): 165 s on one H100.", "single points in HSE06, with the search for lower states, in our DFT code (180 atoms): 39 s on one H200."]}